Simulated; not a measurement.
{"material": "amorphous Sb₁₄Ge₁₂Ga₈Te₆₆", "nominal_atomic_percent": {"Ga": 8.0, "Ge": 12.0, "Sb": 14.0, "Te": 66.0}, "how_its_cells_were_made": "A learned potential (a NEP) cooled 6 melts of about 100 atoms (starting temperature 1200 K) at 0.7 K/ps, under 0.3 GPa, and another, PET-MAD, annealed them. VASP, in r²SCAN+rVV10 without spin, then relaxed each glass's atoms and volume at 0 K. The melts were cooled under a load, which was chosen to bring six trial glasses near their measured densities. So fast a quench leaves more disorder than a real glass has, and the composition may really crystallise or unmix.", "cell": "Number 5 of 6. One cell's values scatter about the glass's.", "atoms_in_the_cell": {"Ga": 8, "Ge": 12, "Sb": 14, "Te": 66}, "structure": {"method": "A learned potential's quench, last relaxed in r²SCAN+rVV10 by our DFT code.", "cubic_cell_side_angstrom": 14.991, "positions_angstrom": {"Ga": [[14.98, 5.35, 11.69], [12.05, 0.51, 2.35], [3.71, 0.34, 7.16], [5.27, 12.43, 4.87], [3.14, 11.82, 9.48], [13.12, 13.37, 5.8], [13.08, 9.95, 2.55], [5.06, 14.61, 9.98]], "Ge": [[2.78, 11.93, 13.47], [8.59, 0.34, 0.7], [11.47, 10.36, 6.41], [0.64, 8.32, 8.55], [9.73, 12.17, 13.57], [10.34, 14.32, 12.31], [8.28, 2.16, 10.41], [3.31, 7.09, 13.31], [5.35, 4.42, 3.09], [3.08, 4.02, 1.93], [9.79, 2.95, 7.17], [11.44, 9.57, 10.96]], "Sb": [[14.26, 12.58, 11.67], [1.1, 5.03, 4.65], [5.38, 8.77, 7.65], [8.24, 8.61, 13.28], [10.86, 6.72, 2.61], [6.33, 11.93, 1.08], [13.74, 4.32, 0.76], [4.27, 3.91, 10.63], [13.24, 4.7, 7.65], [1.26, 0.63, 0.93], [11.54, 14.36, 8.86], [4.79, 0.62, 3.02], [10.96, 5.32, 10.93], [2.27, 11.95, 2.4]], "Te": [[1.21, 14.21, 13.16], [11.17, 2.52, 9.33], [12.71, 10.9, 13.4], [7.37, 13.61, 13.93], [8.69, 6.33, 8.47], [10.91, 4.4, 0.76], [8.44, 4.37, 12.16], [1.87, 2.24, 3.43], [3.4, 2.94, 7.01], [4.45, 10.4, 3.39], [10.92, 7.49, 12.79], [7.26, 9.44, 5.71], [13.55, 1.46, 0.32], [14.03, 14.19, 3.52], [13.4, 12.2, 0.97], [2.46, 14.45, 9.33], [9.27, 10.16, 0.46], [10.38, 2.38, 3.14], [12.77, 11.75, 9.25], [2.65, 6.66, 9.4], [10.84, 9.76, 3.92], [10.93, 8.59, 8.33], [13.49, 4.55, 3.64], [13.72, 6.97, 10.08], [4.81, 4.99, 13.22], [0.26, 9.88, 4.0], [7.02, 6.48, 10.79], [9.93, 1.56, 13.63], [3.05, 10.41, 7.25], [12.82, 7.9, 0.95], [4.35, 6.45, 6.42], [8.93, 10.67, 11.35], [5.36, 12.17, 10.82], [5.64, 1.58, 11.63], [9.53, 0.95, 5.54], [6.31, 1.82, 0.5], [0.8, 6.82, 13.69], [1.54, 3.15, 11.24], [1.26, 10.42, 0.3], [2.63, 2.77, 14.62], [1.87, 6.33, 2.24], [14.17, 10.92, 6.41], [1.41, 10.54, 11.17], [10.7, 5.18, 6.18], [3.85, 8.56, 11.14], [5.87, 2.57, 4.91], [14.55, 6.95, 6.32], [14.21, 0.01, 7.52], [4.5, 8.15, 0.39], [6.82, 12.03, 6.94], [13.77, 2.33, 5.81], [5.43, 10.11, 13.62], [8.87, 14.03, 10.18], [7.06, 13.81, 3.34], [5.9, 6.73, 4.09], [10.56, 12.89, 6.27], [6.29, 0.04, 7.65], [3.1, 13.97, 5.03], [12.93, 3.86, 12.48], [12.77, 0.06, 11.51], [7.42, 3.67, 8.17], [7.19, 4.39, 1.24], [8.36, 7.46, 1.48], [0.94, 3.07, 8.48], [10.75, 13.45, 1.33], [4.02, 13.57, 0.59]]}}, "density": {"method": "The volume that VASP's r²SCAN+rVV10 gave after the learned potential's quench.", "known_error": "It was about 4% under the measured density in 32 chalcogenide glasses and films.", "g_per_cm3": 5.7}, "thermal_conductivity": {"method": "Calculated by the harmonic theory of Allen and Feldman, in r²SCAN+rVV10 without spin, by our plane-wave PAW DFT code. That relaxed the cell's atoms again at its volume, to 0.003 eV/Å, and found its force constants by perturbation theory, at 420 eV and Γ. They were interpolated to 4×4×4 wavevectors. The long-ranged forces of the Born charges are left out in this cell, where the filled and empty levels at that k-point, which may be a defect's, lie within 0.5 eV, and the levels there are smeared by 0.05 eV. A mode's diffusivity sums its couplings to the others by the heat flux, and we gave that sum's delta function a Gaussian's standard deviation of 0.28 meV, which is four spacings of the lower half of the modes. The modes have Bose–Einstein statistics, and the structure is frozen at every temperature. Anharmonicity, the long free paths of sound waves, any electrons' heat and a film's interfaces are left out.", "known_error": "It usually reads low, and it failed its check on changes. For about 35 chalcogenide glasses and films at room temperature, it gave a median of about 0.75 of the measured value, and 0.6 to 1.15 for eight in ten. Most bulk selenides read about 0.7, as did Ge₂Sb₂Te₅, the best-measured film, while one laboratory's films and two Te-rich glasses mostly read high. It followed the changes among bulk Ge–Ga–Se glasses, but among like tellurides it did worse than assuming none. Other temperatures are unchecked, and many such glasses soften or crystallise below 600 K.", "at_300_k_w_per_m_k": 0.165, "along_x_y_and_z_at_300_k_w_per_m_k": [0.135, 0.184, 0.175], "by_temperature_w_per_m_k": {"100 K": 0.154, "150 K": 0.16, "200 K": 0.163, "250 K": 0.164, "300 K": 0.165, "400 K": 0.165, "500 K": 0.166, "600 K": 0.166}}, "run_times": ["r²SCAN+rVV10 relaxation, perturbation theory and Allen–Feldman sums in our DFT code (100 atoms): 4,665 s on 16 vCPUs (AMD EPYC)."]}